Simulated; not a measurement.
{"about": "The threshold displacement energy is the least kinetic energy that one atom of a crystal has to be given for a defect to be left behind. It decides which ions and electrons damage the crystal in plasma etching, ion implantation and electron microscopy, and it depends strongly on the direction of the kick.", "case": "O, bonded to 4 Hf, in HfO2 (monoclinic baddeleyite structure), kicked in one direction (random direction 3, along [1 0.58 −0.25], 31° from pointing at a bonded neighbour)", "series": ["Displacing O, bonded to 4 Hf, in HfO2 (monoclinic baddeleyite structure), as the kick's direction (indexed in axes of about 5.1, 5.2 and 5.3 Å, with β = 99°) changes", "Displacing an atom X, bonded to 4 A, in crystals AX2 of the monoclinic baddeleyite structure, with the kick's direction fixed (random direction 3, along [1 0.58 −0.25], 31° from pointing at a bonded neighbour), as the crystal changes"], "method": "Born–Oppenheimer molecular dynamics in r²SCAN, in VASP (plane waves to 400 eV, the PAW files Hf_pv, O_GW_new, the Γ point alone, no spin, and Gaussian smearing of 0.1 eV), in a cell of 192 atoms at the lattice constants of r²SCAN. One atom of the relaxed crystal is given the kick, and our own velocity Verlet integrator moves the atoms on VASP's forces. Friction on the half of the atoms that lie farthest from the kick stands in for the rest of the crystal. A trajectory ends once every atom is back on a site of its own element, though not necessarily its first one, or once the damage has stopped changing. What is left is then relaxed, and counts as damage if an atom is still out of place and the cell lies over 0.5 eV above the perfect one. The kick is raised in strides of 20%, or more while no atom gets far, and the first stride that leaves damage is halved. Where an atom first went over 1.8 bonds and came back, at under two thirds of the threshold, the kicks 9.5% on either side are tried too.", "limits": "The nuclei are classical and start at rest, with no thermal or zero-point motion, which would blur the threshold. The electrons stay in their lowest state without spin, so excited states and doping play no part. The cell as a whole is neutral, though a vacancy and an interstitial in it can take opposite charges. Damage counts as lasting if it's still there at the end, however small the barrier to its healing, so much of it may not survive at room temperature. A stronger kick doesn't always leave more damage, and a narrow window of damage can be missed between the kicks that were tried, or below them.", "tests_of_the_method": "The cell's size, the friction and the rules for ending a trajectory were tested without DFT, on 180 thresholds in eight classical models of Si, diamond, SiC, GaN, CdTe, quartz and MgO, against longer runs in cells of about 4,000 atoms with no friction, and with the damage relaxed in both. Of the thresholds for any damage, 60% were the same and 86% within 20%, but 8% differed by over a factor of 1.5, and those for a vacancy and an interstitial did about as well. In the same models a search in steps of 9.5% found a lower window of damage in a tenth of the cases, a median 30% lower. The PAW files' errors at short range are from two free atoms' energy in r²SCAN, in VASP at 400 eV, less that with all electrons, in PySCF. Of 24 relaxed vacancy–interstitial pairs that were drawn at random (in Al2O3, AlN, GaAs, Ge, MgO, Si3N4, SiC, SiGe, SiO2), and run for 0.5 ps at about 250 K, 24 lasted. ", "lab_check": "In oxides this method missed its check against measurements. It sets r²SCAN's least threshold for a vacancy and an interstitial, over 10 to 16 directions, against one study's least threshold for each atom, as measured by irradiation with electrons: Al in Al2O3, 16.4 against 18 eV (−9%, Radiation Effects 74, 181 (1983)); O in Al2O3, 21.6 against 76 eV (−72%, Radiation Effects 74, 181 (1983)); O in MgO, 19.7 against 49 eV (−60%, J. Chem. Phys. 90, 807 (1989)). Other measurements for O in Al2O3 run from 40 to 90 eV. The median error is 60%, against a pass mark of 25%. Of the 3 pairs whose measured values differ by a factor of 1.5 or more, 3 are in the right order, against a mark of 80%, and the error in their log ratios is 81% of those ratios' size, against a mark of 50%. That is 3 of the 6 atoms that were planned, and the rest were left out for their cost and their little use in chips. Our damage may be among any element and has to last only a picosecond or less, whereas a measurement is put down to one element, and sees only defects that last far longer. The cause of the miss isn't known. These lowest pairs were each run for 0.5 ps at about 280 K and at 890 K. That of O in Al2O3 healed in one of its two runs, but the next lowest, at 23.7 eV, lasted, as did the other two.", "crystal_in_r²SCAN": {"name": "HfO2 (monoclinic baddeleyite structure)", "axes_in_which_directions_are_indexed_Å": {"a": [5.091, 0.0, -0.01], "b": [0.0, 5.159, 0.0], "c": [-0.857, 0.0, 5.198]}, "volume_per_atom_Å³": 11.37, "masses_Da": {"Hf": 178.49, "O": 16.0}, "shortest_distance_between_the_supercell's_images_Å": 13.4, "the_struck_atom's_bonds_Å": {"Hf": [2.13, 2.15, 2.23, 2.24]}, "the_struck_atom's_Bader_charge": -1.35, "mean_Bader_charges": {"Hf": 2.63, "O": -1.32}}, "direction": {"name": "random direction 3, along [1 0.58 −0.25], 31° from pointing at a bonded neighbour", "unit_vector": [0.851, 0.482, -0.208], "atoms_near_its_line": [{"element": "Hf", "ahead_Å": 1.9, "aside_Å": 1.15}, {"element": "O", "ahead_Å": 2.44, "aside_Å": 1.6}, {"element": "O", "ahead_Å": 2.79, "aside_Å": 1.02}, {"element": "Hf", "ahead_Å": 3.34, "aside_Å": 1.86}, {"element": "O", "ahead_Å": 3.77, "aside_Å": 1.93}]}, "threshold_displacement_energy_in_r²SCAN": {"for_any_lasting_damage": {"eV": 34.2, "between_eV": [32.6, 35.7]}, "for_a_vacancy_and_an_interstitial": {"eV": 34.2, "between_eV": [32.6, 35.7]}, "about": "Each is the middle of the two kicks that it lies between. The second needs an empty site: one that is left over when as many sites as possible are each given an atom of their own, within 0.8 of their shortest bond, or 0.65 for an atom of another element that has a nearer site. The second is usually sought up to three times the first, or 153 eV. The first also counts switched bonds and swapped atoms, if they cost over 0.5 eV. Either counts damage among any of the crystal's elements, and not only the struck one."}, "kicks_tried_in_r²SCAN": [{"kick_eV": 11.9, "outcome": "no damage: the crystal healed", "farthest_move_of_the_struck_atom_Å": 1.38, "most_kinetic_energy_of_another_atom_eV": 1.0, "fs": 61, "steps": 33, "drift_in_energy_as_percent_of_the_kick": 0.3}, {"kick_eV": 17.2, "outcome": "no damage: the crystal healed", "farthest_move_of_the_struck_atom_Å": 1.75, "most_kinetic_energy_of_another_atom_eV": 1.8, "fs": 84, "steps": 46, "drift_in_energy_as_percent_of_the_kick": 0.6}, {"kick_eV": 20.6, "outcome": "no damage: the crystal healed", "farthest_move_of_the_struck_atom_Å": 2.06, "most_kinetic_energy_of_another_atom_eV": 2.1, "fs": 102, "steps": 59, "drift_in_energy_as_percent_of_the_kick": 0.5}, {"kick_eV": 24.8, "outcome": "no damage: the crystal healed, after 2 O atoms had changed places", "farthest_move_of_the_struck_atom_Å": 4.27, "most_kinetic_energy_of_another_atom_eV": 3.9, "fs": 124, "steps": 77, "drift_in_energy_as_percent_of_the_kick": 0.0}, {"kick_eV": 29.7, "outcome": "no damage: the crystal healed, after 2 O atoms had changed places", "farthest_move_of_the_struck_atom_Å": 4.67, "most_kinetic_energy_of_another_atom_eV": 2.1, "fs": 188, "steps": 101, "drift_in_energy_as_percent_of_the_kick": 0.3}, {"kick_eV": 32.6, "outcome": "no damage: the crystal healed, after 2 O atoms had changed places", "farthest_move_of_the_struck_atom_Å": 4.55, "most_kinetic_energy_of_another_atom_eV": 2.2, "fs": 194, "steps": 116, "drift_in_energy_as_percent_of_the_kick": -0.6}, {"kick_eV": 35.7, "outcome": "damage (empty sites: 1 O; atoms between sites or sharing one: 1 O)", "farthest_move_of_the_struck_atom_Å": 4.52, "most_kinetic_energy_of_another_atom_eV": 2.4, "stored_energy_eV": 5.34, "fs": 651, "steps": 247, "drift_in_energy_as_percent_of_the_kick": 0.3}], "course_of_the_weakest_damaging_kick_in_r²SCAN": {"kick_eV": 35.7, "columns": ["fs", "the struck atom's distance from its site, Å", "its kinetic energy, eV", "the cell's potential energy, eV"], "rows": [[2.71, 0.56, 33.23, 2.46], [3.8, 0.77, 30.27, 5.39], [5.49, 1.08, 23.5, 12.0], [8.7, 1.53, 18.27, 15.57], [12.39, 1.96, 18.88, 13.14], [18.52, 2.6, 11.67, 19.0], [27.63, 3.17, 15.83, 14.07], [41.5, 4.38, 5.51, 23.62], [62.92, 4.25, 1.2, 23.33], [93.46, 4.26, 0.2, 25.2], [139.31, 4.31, 0.24, 20.97], [209.43, 3.15, 0.52, 17.32], [313.05, 2.64, 0.2, 16.42], [470.54, 3.32, 0.05, 12.73]], "highest_potential_energy": {"eV": 25.94, "as_percent_of_the_kick": 73, "fs": 43.6, "the_struck_atom's_distance_from_its_site_Å": 4.49}, "most_kinetic_energy_of_another_atom": {"element": "Hf", "eV": 2.38, "fs": 67.7}, "closest_approaches_Å": {"Hf–Hf": 2.85, "Hf–O": 1.41, "O–O": 1.4}, "error_of_the_PAW_files_for_two_free_atoms_that_close_as_percent_of_the_kick": {"Hf–O": 1.1, "O–O": 0.1}}, "what_it_leaves_in_r²SCAN": {"kick_eV": 35.7, "the_struck_atom_ends": "on another site of its own element, 3.2 Å from its start", "empty_sites": [{"element": "O", "from_the_struck_atom's_site_Å": 0.0}], "atoms_out_of_place": 1, "those_atoms": [{"atom": "another O (number 8)", "moved_Å": 1.58, "nearest_site": "O", "from_that_site_Å": 1.58, "from_the_nearest_empty_site_or_its_periodic_image_Å": 4.4, "neighbours_Å": [["Hf", 2.0], ["Hf", 2.14], ["Hf", 2.14]]}], "atoms_that_took_a_like_atom's_site": 1, "stored_energy_eV": 5.34, "stored_as_percent_of_the_kick": 15}, "energies_by_method": {"about": "Single points in VASP, without spin, on the r²SCAN structures from the kick of 35.7 eV, each less the perfect cell's energy in the same method. They show how far the methods agree on the energies behind the threshold, and aren't thresholds themselves.", "potential_energy_of_its_highest_frame": {"r²SCAN": {"eV": 25.94}, "PBEsol": {"eV": 24.57, "percent_over_r²SCAN": -5.3}, "RPBE": {"eV": 25.44, "percent_over_r²SCAN": -1.9}, "HSE06": {"eV": 26.3, "percent_over_r²SCAN": 1.4}, "with_other_settings": {"r²SCAN on four k-points": {"eV": 25.94, "percent_over_r²SCAN": 0.0}}, "the_methods_agree_on_its_sign": true}, "energy_stored_in_the_relaxed_damage": {"r²SCAN": {"eV": 5.34}, "PBEsol": {"eV": 5.17, "percent_over_r²SCAN": -3.1}, "RPBE": {"eV": 5.23, "percent_over_r²SCAN": -2.0}, "HSE06": {"eV": 5.52, "percent_over_r²SCAN": 3.4}, "with_other_settings": {"r²SCAN on four k-points": {"eV": 5.34, "percent_over_r²SCAN": 0.0}}, "the_methods_agree_on_its_sign": true}, "spin": "In r²SCAN, a start from parallel moments on the atoms around the damage finds no lower state with spin."}, "projectiles_from_r²SCAN's_threshold_for_any_damage": {"about": "The least energy with which each could hand a free atom of this element 34.2 eV, in one head-on collision. These aren't a real ion's thresholds: it loses energy on its way in and pushes on several atoms at once, but in a compound can hand on more by way of another element's atom.", "ions_eV": {"H": 153.0, "He": 53.4, "B": 35.5, "F": 34.5, "Ar": 41.9, "As": 59.0, "Xe": 88.3}, "electron_keV": 207.0}, "structures": {"about": "Lengths are in Å, positions are Cartesian, and atoms are counted from 0.", "primitive_cell": {"symbols": ["Hf", "Hf", "Hf", "Hf", "O", "O", "O", "O", "O", "O", "O", "O"], "cell": [[5.0915, 0.0, -0.0104], [0.0, 5.1587, 0.0], [-0.8572, 0.0, 5.1976]], "positions": [[0.4599, 0.216, 4.1151], [3.7744, 4.9427, 1.0721], [3.3457, 2.7954, 3.6709], [0.8885, 2.3634, 1.5163], [0.2476, 3.8289, 0.1092], [3.9866, 1.3299, 5.078], [4.4152, 1.2495, 2.4792], [-0.181, 3.9092, 2.708], [2.0543, 0.856, 0.8077], [2.1799, 4.3027, 4.3795], [2.6085, 3.4354, 1.7807], [1.6257, 1.7234, 3.4065]]}, "struck_atom_of_the_primitive_cell": 4, "supercell_in_primitive_vectors": [[2, 0, 2], [1, -1, -2], [2, 2, 0]], "struck_atom_of_the_supercell": {"number": 4, "starts_at": [0.249, 3.829, 0.11]}, "supercell_after_the_kick_of_35.7_eV": {"symbols": ["Hf", "Hf", "Hf", "Hf", "O", "O", "O", "O", "O", "O", "O", "O", "Hf", "Hf", "Hf", "Hf", "O", "O", "O", "O", "O", "O", "O", "O", "Hf", "Hf", "Hf", "Hf", "O", "O", "O", "O", "O", "O", "O", "O", "Hf", "Hf", "Hf", "Hf", "O", "O", "O", "O", "O", "O", "O", "O", "Hf", "Hf", "Hf", "Hf", "O", "O", "O", "O", "O", "O", "O", "O", "Hf", "Hf", "Hf", "Hf", "O", "O", "O", "O", "O", "O", "O", "O", "Hf", "Hf", "Hf", "Hf", "O", "O", "O", "O", "O", "O", "O", "O", "Hf", "Hf", "Hf", "Hf", "O", "O", "O", "O", "O", "O", "O", "O", "Hf", "Hf", "Hf", "Hf", "O", "O", "O", "O", "O", "O", "O", "O", "Hf", "Hf", "Hf", "Hf", "O", "O", "O", "O", "O", "O", "O", "O", "Hf", "Hf", "Hf", "Hf", "O", "O", "O", "O", "O", "O", "O", "O", "Hf", "Hf", "Hf", "Hf", "O", "O", "O", "O", "O", "O", "O", "O", "Hf", "Hf", "Hf", "Hf", "O", "O", "O", "O", "O", "O", "O", "O", "Hf", "Hf", "Hf", "Hf", "O", "O", "O", "O", "O", "O", "O", "O", "Hf", "Hf", "Hf", "Hf", "O", "O", "O", "O", "O", "O", "O", "O", "Hf", "Hf", "Hf", "Hf", "O", "O", "O", "O", "O", "O", "O", "O"], "cell": [[8.4685, 0.0, 10.3744], [6.806, -5.1587, -10.4056], [10.183, 10.3175, -0.0208]], "positions": [[0.59, 0.18, 4.05], [3.77, 4.91, 1.11], [3.34, 2.84, 3.76], [1.09, 2.09, 1.7], [2.38, 1.39, 0.29], [3.97, 1.31, 5.09], [4.4, 1.3, 2.5], [-0.14, 3.92, 2.53], [1.73, 0.28, 2.24], [2.28, 4.48, 4.36], [2.6, 3.45, 1.89], [1.46, 2.06, 3.81], [6.4, 0.2, -1.09], [9.73, 4.95, -4.13], [9.28, 2.8, -1.54], [6.83, 2.36, -3.68], [6.19, 3.83, -5.09], [9.97, 1.32, -0.16], [10.39, 1.25, -2.71], [5.73, 3.88, -2.47], [7.97, 0.83, -4.38], [8.13, 4.33, -0.85], [8.57, 3.42, -3.45], [7.58, 1.73, -1.79], [5.53, 0.21, 4.09], [8.85, 4.96, 1.06], [8.42, 2.8, 3.65], [5.97, 2.35, 1.5], [5.31, 3.84, 0.12], [9.09, 1.33, 5.03], [9.5, 1.25, 2.44], [4.93, 3.93, 2.72], [7.19, 0.87, 0.8], [7.28, 4.33, 4.36], [7.7, 3.44, 1.76], [6.71, 1.73, 3.4], [4.67, 0.21, 9.32], [8.0, 4.96, 6.27], [7.51, 2.71, 8.73], [5.08, 2.34, 6.67], [4.49, 3.84, 5.32], [8.32, 1.57, 10.29], [8.64, 1.26, 7.62], [4.1, 3.91, 7.91], [6.29, 0.86, 5.99], [6.66, 4.27, 9.67], [6.81, 3.44, 6.92], [5.81, 1.71, 8.56], [5.55, 5.39, 4.1], [8.86, 10.09, 1.09], [8.43, 7.95, 3.67], [5.96, 7.52, 1.51], [5.34, 9.0, 0.11], [9.07, 6.49, 5.06], [9.48, 6.38, 2.47], [4.9, 9.07, 2.7], [7.13, 6.02, 0.8], [7.26, 9.45, 4.38], [7.66, 8.62, 1.75], [6.7, 6.89, 3.38], [11.51, 0.21, -1.11], [14.84, 4.97, -4.16], [14.4, 2.8, -1.56], [11.94, 2.39, -3.7], [11.3, 3.84, -5.09], [15.05, 1.23, -0.14], [15.5, 1.28, -2.76], [10.87, 3.91, -2.5], [13.12, 0.88, -4.41], [13.21, 4.28, -0.85], [13.66, 3.45, -3.42], [12.71, 1.67, -1.8], [10.67, 0.2, 4.05], [13.94, 4.93, 1.04], [13.53, 2.8, 3.66], [11.04, 2.4, 1.5], [10.4, 3.84, 0.09], [14.19, 1.33, 5.04], [14.59, 1.27, 2.47], [10.01, 3.89, 2.7], [12.19, 0.85, 0.8], [12.33, 4.27, 4.37], [12.8, 3.41, 1.75], [11.83, 1.7, 3.33], [9.8, 0.3, 9.23], [13.09, 4.94, 6.26], [12.62, 2.74, 8.87], [10.25, 2.34, 6.61], [9.55, 3.86, 5.31], [13.39, 1.33, 10.25], [13.74, 1.24, 7.64], [9.12, 3.9, 8.03], [11.46, 0.92, 5.85], [11.42, 4.21, 9.62], [11.89, 3.5, 6.98], [11.06, 1.56, 8.29], [11.5, 5.38, -1.1], [14.83, 10.09, -4.18], [14.38, 8.0, -1.52], [11.94, 7.54, -3.7], [11.3, 8.99, -5.13], [15.0, 6.48, -0.15], [15.46, 6.43, -2.74], [10.86, 9.09, -2.54], [13.12, 6.05, -4.41], [13.13, 9.44, -0.77], [13.62, 8.66, -3.4], [12.67, 6.88, -1.8], [10.63, 5.38, 4.09], [13.7, 10.19, 1.12], [13.55, 7.9, 3.64], [11.08, 7.53, 1.49], [10.45, 9.08, 0.1], [14.17, 6.47, 5.05], [14.62, 6.37, 2.46], [9.94, 8.99, 2.69], [12.19, 5.94, 0.8], [12.38, 9.34, 4.44], [12.91, 8.37, 1.68], [11.8, 6.86, 3.38], [9.87, 5.47, 9.24], [13.11, 10.06, 6.27], [12.7, 7.97, 8.87], [10.23, 7.56, 6.65], [9.58, 8.99, 5.27], [13.28, 6.49, 10.26], [13.75, 6.4, 7.66], [9.17, 9.08, 7.88], [11.39, 6.04, 5.97], [11.5, 9.46, 9.56], [11.96, 8.56, 6.99], [10.99, 6.89, 8.57], [15.76, 0.2, 4.06], [19.02, 4.96, 1.05], [18.62, 2.8, 3.65], [16.16, 2.36, 1.49], [15.51, 3.79, 0.07], [19.28, 1.36, 5.07], [19.66, 1.25, 2.46], [15.1, 3.9, 2.68], [17.29, 0.8, 0.79], [17.48, 4.34, 4.33], [17.88, 3.41, 1.73], [16.88, 1.77, 3.39], [16.59, 5.4, -1.13], [19.9, 10.14, -4.14], [19.48, 7.95, -1.57], [17.05, 7.49, -3.77], [16.41, 8.99, -5.18], [20.1, 6.49, -0.14], [20.53, 6.39, -2.74], [15.97, 9.06, -2.55], [18.17, 5.9, -4.36], [18.34, 9.47, -0.88], [18.79, 8.56, -3.5], [17.76, 6.9, -1.82], [15.75, 5.37, 4.08], [19.05, 10.09, 1.03], [18.61, 7.95, 3.63], [16.12, 7.56, 1.47], [15.5, 9.0, 0.07], [19.26, 6.5, 5.05], [19.68, 6.41, 2.45], [15.07, 9.08, 2.7], [17.31, 6.03, 0.78], [17.46, 9.48, 4.32], [17.88, 8.59, 1.72], [16.88, 6.91, 3.39], [14.86, 5.37, 9.28], [18.19, 10.08, 6.2], [17.77, 7.98, 8.83], [15.32, 7.51, 6.68], [14.71, 8.98, 5.29], [18.41, 6.54, 10.24], [18.83, 6.42, 7.64], [14.26, 9.06, 7.89], [16.46, 5.99, 5.99], [16.63, 9.51, 9.53], [17.04, 8.58, 6.92], [16.04, 6.91, 8.6], [20.83, 5.38, 4.08], [24.03, 10.17, 1.12], [23.76, 7.91, 3.59], [21.25, 7.52, 1.48], [20.66, 8.99, 0.05], [24.36, 6.48, 5.03], [24.74, 6.38, 2.45], [20.18, 9.06, 2.64], [22.45, 6.06, 0.74], [22.55, 9.41, 4.33], [22.93, 8.62, 1.77], [22.01, 6.86, 3.35]]}}, "run_times": ["r²SCAN relaxation of the crystal's own cell in VASP (12 atoms): 1,256 s on 16 vCPUs (AMD EPYC).", "r²SCAN relaxation in VASP (192 atoms): 913 s on 32 vCPUs (AMD EPYC).", "a leg of a r²SCAN trajectory in VASP, 15 runs (192 atoms): 650 to 7,542 s each on 32 vCPUs (AMD EPYC, Intel Xeon).", "r²SCAN relaxation after a trajectory, in VASP (192 atoms): 1,182 s on 32 vCPUs (Intel Xeon).", "single points in VASP (r²SCAN, PBEsol, RPBE), 3 runs (192 atoms): 399 to 1,580 s each on 32 vCPUs (AMD EPYC, Intel Xeon).", "single point in VASP (r²SCAN), 4 runs (192 atoms): 440 to 2,157 s each on 32 vCPUs (AMD EPYC).", "single points in VASP (r²SCAN, HSE06), 3 runs (192 atoms): 2,518 to 3,585 s each on 32 vCPUs (AMD EPYC).", "r²SCAN single point in VASP, with Bader's charges by critic2 (192 atoms): 284 s on 32 vCPUs (AMD EPYC)."]}